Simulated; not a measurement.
{"formula": "BaSnO3", "space_group": "Pm-3m", "property": "relaxed structure and ground state", "method": {"name": "BLYP", "program": "dft", "in_general": "The crystal is relaxed with density functional theory in a plane-wave PAW code, using BLYP, a GGA functional, with spin. DFT starts from a learned potential's guess (PET-MAD or PET-OMat) where that lies near the starting structure, and from the starting structure too where the guess goes far. A few collinear magnetic orders are tried wherever a moment survives, and the relaxation keeps the starting symmetry unless such an order lowers it. All this is at 0 K, for perfectly ordered crystals, without zero-point energy, spin–orbit coupling, a Hubbard U or long-range dispersion forces."}, "structure": {"cell": {"a": 4.228}, "sites": [["Ba", "1a", 0, 0, 0], ["Sn", "1b", 0.5, 0.5, 0.5], ["O", "3c", 0, 0.5, 0.5]], "relaxed_in": "BLYP", "starting_structure": "a measured one from the Crystallography Open Database", "before_relaxation": {"space_group": "Pm-3m", "cell": {"a": 4.108}, "sites": [["Ba", "1a", 0, 0, 0], ["Sn", "1b", 0.5, 0.5, 0.5], ["O", "3c", 0, 0.5, 0.5]]}}, "values": {"volume_Å3_per_atom": 15.12, "density_g_per_cm3": 6.68, "formation_energy_eV_per_atom": -2.149, "band_gap_eV": 0.0, "magnetic_order": "none"}, "measured": ["Measured at an unlisted temperature: a = 4.108 Å (Megaw, Proceedings of the Physical Society, London 58, 133, 1946; COD 1538370). Cells that old were often given in kX units, and so may be 0.2% too short. The relaxed volume is 9.0% larger."], "notes_on_the_results": {"notes": ["Relaxed BaSnO₃: space group Pm-3m, 5 atoms in the primitive cell, 15.12 Å³ per atom, 6.68 g/cm³", "Neighbours: Ba has 12 O at 2.99 Å [BaO₁₂ cuboctahedron]. Sn has 6 O at 2.11 Å [SnO₆ octahedron]. O has 2 Sn at 2.11 Å (180° apart) and 4 Ba at 2.99 Å. The shortest Ba–Sn distance is 3.66 Å.", "Formation energy: −2.149 eV per atom, from bcc Ba (space group Im-3m), grey Sn (space group Fd-3m) and O₂ molecules.", "Magnetism: no moments survive from a start with parallel spins.", "Band gap (BLYP): none, or under 0.05 eV, as the valence and conduction bands touch or nearly do. The density of states at the Fermi level, averaged over about 0.1 eV, is under 0.02 per eV per atom."]}, "run_times": {"this_calculation": ["BLYP single point, 4 runs (5 atoms): from 1 s (256 k-points, light settings) to 8 s (256 k-points, spin-polarised, light settings) on 4 vCPUs (Intel Xeon), summing to 25 s.", "BLYP relaxation, 2 runs (5 atoms): 8 s (256 k-points, 7 steps) and 12 s (500 k-points, 2 steps) on 4 vCPUs (Intel Xeon).", "BLYP single point with band energies, 3 runs (5 atoms, 9×9×9 k-mesh): from 4 s (bands at 4 k-points) to 9 s (bands at 339 k-points) on 4 vCPUs (Intel Xeon), summing to 18 s.", "Together these used 4.2 vCPU-minutes."]}}